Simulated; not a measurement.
{"formula": "Cs2NaBiCl6", "space_group": "Fm-3m", "property": "relaxed structure and ground state", "method": {"name": "PBE0", "program": "dft", "in_general": "The crystal is relaxed with density functional theory in a plane-wave PAW code, using PBE0, a hybrid functional with a quarter of exact exchange, with spin. DFT starts from a learned potential's guess (PET-MAD or PET-OMat) where that lies near the starting structure, and from the starting structure too where the guess goes far. A few collinear magnetic orders are tried wherever a moment survives, and the relaxation keeps the starting symmetry unless such an order lowers it. All this is at 0 K, for perfectly ordered crystals, without zero-point energy, spin–orbit coupling, a Hubbard U or long-range dispersion forces. Here r²SCAN relaxes each crystal first and searches its magnetic orders. PBE0 then relaxes it again on a coarser k-mesh, and its energy is corrected to the usual mesh by the change that r²SCAN shows between the two. In HSE06, where we tested it, that leaves an error of about 2 meV per atom in an insulator, and up to 20 in a metal. Where both functionals give a crystal no moments and a gap of over 0.15 eV, and r²SCAN shows that the coarser mesh displaces its structure, that is corrected in the same way.", "caveats": ["Spin–orbit coupling, which is left out, may narrow this gap. In our tests on 266 insulators with bismuth, pooled over methods from PBE and r²SCAN to hybrids and G₀W₀, it took 0.45 eV off the gap in the median, and up to 1.7."]}, "structure": {"cell": {"a": 10.974}, "sites": [["Cs", "8c", 0.25, 0.25, 0.25], ["Na", "4a", 0, 0, 0], ["Bi", "4b", 0.5, 0.5, 0.5], ["Cl", "24e", 0.2538, 0, 0]], "relaxed_in": "PBE0", "starting_structure": "a measured one from the Crystallography Open Database", "before_relaxation": {"space_group": "Fm-3m", "cell": {"a": 10.843}, "sites": [["Cs", "8c", 0.25, 0.25, 0.25], ["Na", "4a", 0, 0, 0], ["Bi", "4b", 0.5, 0.5, 0.5], ["Cl", "24e", 0.2523, 0, 0]]}}, "values": {"volume_Å3_per_atom": 33.04, "density_g_per_cm3": 3.57, "formation_energy_eV_per_atom": -1.728, "band_gap_eV": 5.38, "least_direct_gap_eV": 5.55, "magnetic_order": "none"}, "measured": ["Measured at 298 K: a = 10.843 Å (Majher et al., Chemistry of Materials, 2019; COD 4002957). The relaxed volume is 3.7% larger. In the measured cell, the relaxed fractional coordinates put every atom within 0.02 Å of its measured place."], "notes_on_the_results": {"notes": ["Relaxed Cs₂NaBiCl₆: space group Fm-3m, 10 atoms in the primitive cell, 33.04 Å³ per atom, 3.57 g/cm³", "Neighbours: Cs has 12 Cl at 3.88 Å [CsCl₁₂ cuboctahedron]. Na has 6 Cl at 2.78 Å [NaCl₆ octahedron]. Bi has 6 Cl at 2.70 Å [BiCl₆ octahedron]. Cl has 1 Bi at 2.70 Å, 1 Na at 2.78 Å and 4 Cs at 3.88 Å.", "Formation energy: −1.728 eV per atom, from bcc Cs (space group Im-3m), bcc Na (space group Im-3m), rhombohedral Bi (space group R-3m) and Cl₂ molecules.", "Magnetism: no moments.", "r²SCAN had relaxed the crystal to 32.23 Å³ per atom.", "Band gap (PBE0): 5.38 eV, indirect, from W to L. The least direct gap is 5.55 eV, at L. Spin–orbit coupling, which is left out, may narrow this gap. In our tests on 266 insulators with bismuth, pooled over methods from PBE and r²SCAN to hybrids and G₀W₀, it took 0.45 eV off the gap in the median, and up to 1.7. On this structure r²SCAN's gap is 4.20 eV, and its least direct gap is 4.35 eV."]}, "run_times": {"this_calculation": ["r²SCAN single point, 4 runs (10 atoms): from 4 s (2×2×2 k-mesh) to 7 s (5×5×5 k-mesh) on 4 vCPUs (AMD EPYC), summing to 21 s.", "r²SCAN relaxation (10 atoms, 3×3×3 k-mesh, 4 steps): 12 s on 4 vCPUs (AMD EPYC).", "PBE0 relaxation (10 atoms, 2×2×2 k-mesh, 5 steps): 17 s on 16 vCPUs (AMD EPYC).", "r²SCAN single point with band energies, 2 runs (10 atoms, 3×3×3 k-mesh): 6 s (bands at 22 k-points) and 6 s (bands at 13 k-points) on 4 vCPUs (AMD EPYC).", "PBE0 single point with band energies (10 atoms, 16 k-points, bands at 2 k-points): 12 s on 16 vCPUs (AMD EPYC).", "Together these used 11 vCPU-minutes."]}}